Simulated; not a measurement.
{"step": "Ti(N(CH3)2)Cl* → Ti(N(CH3)2)* + Cl*", "face": "C49-TiSi₂(021)", "about": "Part of a network of reactions for the thermal atomic layer deposition of TiSi2 on itself. The slab was cut from the crystal at rev-vdW-DF2's lattice (a = 3.537, b = 13.585, c = 3.572 Å), and is 8.6 Å thick, with its lowest 56% of atoms held and Si outermost. In rev-vdW-DF2 it had the lowest surface energy, by only 0.1%, of 34 endings of 9 low-index faces that aren't polar, each in its smallest cell, at chemical potentials midway between those of the film's equilibria with its two neighbouring solids. In rev-vdW-DF2's tests of this slab with Cl, CO and an adatom, a finer k-mesh than the energies' moved an energy of adsorption by up to 0.010 eV (0.7%), a wider cell (where the site was the same) by 0.01 eV (0.8%), and more held layers by 0.04 eV (3.3%), where the percentages are of those energies' mean size. By rev-vdW-DF2's static energies this ending would take up more Si even at the film's Si-poor limit, so a lone fragment here binds to a face that would probably be partly covered. The solid TiSi2 of a cycle's reactions is the usual form, against which this one's static energy is -0.015 eV an atom in rev-vdW-DF2. The film is taken to be this form of the crystal, though it may grow in another, or be amorphous.", "method": "Plane-wave PAW DFT in our DFT code. rev-vdW-DF2 made the structures and vibrations, from starts that learned potentials proposed, and r²SCAN+rVV10, optB88-vdW and RPBE are single points on those structures. optB88-vdW is close kin to rev-vdW-DF2, so their agreement shows little, and RPBE has no dispersion, so it binds large fragments too weakly. A star marks what is adsorbed. Each fragment is alone in its cell on a clean face, where a film that grows is crowded and rough. Energies are electronic, with no zero-point energy unless they say so. The slab is Ti30Si60, with its lowest 50 atoms held, in a cell of 1.36 nm² by 25 Å, with a dipole correction. Its k-mesh is 2×2 shifted for structures and 3×3 for energies, which are extrapolated from a Gaussian smearing of 0.2 eV. Each energy had a search for lower electronic states. rev-vdW-DF2's also tested for a magnet, and the other methods have spin only where it found one. Wavenumbers are with the slab held still, so by the reduced mass the stretch of a bond to one of its atoms is too low, by up to about half where that atom is much the lighter. Reactants and products are each at their lowest found, and apart, from runs that aren't among those timed here. Atoms count as bonded within 1.22 times the sum of their covalent radii plus 0.1 Å, and hollows of different stacking aren't told apart.", "search": "The learned potential PET-MAD began 18 scans and 40 guesses with the bonds half made, and refined the lowest, which it also tried at 24 other places. Another learned potential climbed from 32 copies of the lowest tops. DFT tried 4 of the lowest paths, and a lower one may exist. Moves between sites and conformers are taken to be faster than the step. One calculator jumped between all these structures, which is the likely cause of any warning on its trajectory's energy.", "known_errors": ["Against 15 barriers of small molecules on Ru, Rh, Ir and NiAl, derived from measurements (three are those of functionals that match molecular beams, one of them RPBE), the mean absolute error was 0.41 eV (46% of the mean size) in rev-vdW-DF2, 0.50 (55%) in r²SCAN+rVV10, 0.35 (39%) in optB88-vdW and 0.16 (18%) in RPBE. On average rev-vdW-DF2 put the 7 from the gas 0.56 eV (77%) too low, the 5 splittings on the surface 0.29 eV (31%) too low and the 3 recombinations 0.28 eV (22%) too high. In rev-vdW-DF2, 29 differences between them of over 0.2 eV (0.87 on average) were 58% off, and 86% had the right sign. So rev-vdW-DF2 missed our pass mark (0.2 eV and 25%, with differences under 50% off and 85% right in sign). RPBE met it. Trends between faces are barely tested. No measured case had a halogen, a precursor or a large ligand, or was on Mo or a silicide.", "In all 26 whole reactions that were checked against tabulated enthalpies (of metal halides, carbonyls and RuO₄), all four methods put the way from the gaseous precursor to the film too far uphill, by a mean 1.6 to 1.9 eV a molecule (47% to 57% of the mean size). Their spread doesn't show this error, and how it's shared among the steps is unknown.", "A random 162 steps were searched again on PET-MAD alone, about three times as hard and from another seed. In rev-vdW-DF2 its top was over 0.1 eV lower (about 14% of a typical barrier) in 24, and that much higher in 11. Only 10 of the lower ones were converged saddles that lead to the products, and those were at most 0.5 eV lower.", "As a test of the program alone, VASP made r²SCAN+rVV10 single points on the same structures for 1099 steps of smaller fragments without spin. Its barriers differed from our DFT code's by a mean 0.004 eV (0.6% of their mean size), and by at most 0.03."], "outcome": "The top is a saddle that was converged on DFT's forces, with a negative curvature along its mode. DFT relaxations from its two sides gave the structures before and after it. Those could stop at 0.05 eV/Å, so either may be a shelf and no true minimum.", "top_above_the_reactants_eV": {"rev-vdW-DF2": 0.81, "r²SCAN+rVV10": 0.78, "optB88-vdW": 0.8, "RPBE": 0.37, "range": "0.44 eV, 64% of their mean size (0.03 eV without RPBE)"}, "reaction_energy_eV": {"rev-vdW-DF2": 0.22, "r²SCAN+rVV10": 0.25, "optB88-vdW": 0.25, "RPBE": -0.03, "range": "0.28 eV, 149% of their mean size (0.03 eV without RPBE)", "signs": "too near zero to tell"}, "rates": {"about": "By transition-state theory, at kT/h over the highest in free energy of the top and the two sides, with no tunnelling, diffusion or count of equivalent paths. Where two fragments meet, a constant is per site, and is to be multiplied by both coverages. The adsorbate's atoms vibrate harmonically on a rigid slab, with imaginary modes and those under 50 cm⁻¹ raised to that, which understates the entropy of what is loosely bound.", "°C": [200, 300, 400], "forward": {"rev-vdW-DF2_zero_point_change_to_the_top_eV": -0.05, "rev-vdW-DF2_prefactor_over_the_top_at_300_°C_per_s": "2.6e+13", "log10_rate_constant_per_s": {"rev-vdW-DF2": [5.2, 6.7, 7.7], "r²SCAN+rVV10": [5.6, 7.0, 8.0], "optB88-vdW": [5.4, 6.8, 7.8], "RPBE": [10.0, 10.6, 11.1], "range": [4.8, 3.9, 3.4], "range_without_RPBE": [0.4, 0.3, 0.3]}}, "backward": {"rev-vdW-DF2_zero_point_change_to_the_top_eV": -0.01, "rev-vdW-DF2_prefactor_over_the_top_at_300_°C_per_s": "3.0e+12", "log10_rate_constant_per_s": {"rev-vdW-DF2": [6.3, 7.4, 8.1], "r²SCAN+rVV10": [6.9, 7.9, 8.6], "optB88-vdW": [6.7, 7.7, 8.4], "RPBE": [8.4, 9.1, 9.6], "range": [2.1, 1.7, 1.5], "range_without_RPBE": [0.6, 0.5, 0.5]}}}, "in_rev-vdW-DF2": {"apart": {"Ti(N(CH3)2)Cl*": "Ti to 4 Si and 2 Ti; N to 1 Si", "Ti(N(CH3)2)*": "Ti to 4 Si and 2 Ti", "Cl*": "Cl to 1 Si and 1 Ti"}, "along_the_path": {"before": {"eV_against_the_top_on_the_structures_mesh": -0.4, "parting_Ti1–Cl11_Å": 2.34, "bonded": "Ti to 3 Si and 2 Ti; Cl to 1 Ti"}, "top": {"eV_against_the_top_on_the_structures_mesh": 0.0, "parting_Ti1–Cl11_Å": 3.12, "bonded": "Ti to 4 Si and 2 Ti; Cl to 1 Si"}, "after": {"eV_against_the_top_on_the_structures_mesh": -0.17, "parting_Ti1–Cl11_Å": 3.98, "bonded": "Ti to 4 Si and 2 Ti; Cl to 1 Si"}}, "at_the_top": {"bonds_to_the_slab_Å": {"Ti1–Si(s)": [2.53, 2.54, 2.78, 2.93], "Ti1–Ti(s)": [2.97, 2.97], "Cl11–Si(s)": [2.19]}, "own_bonds_Å": {"Ti1–N6": 1.89, "C2–N6": 1.46, "N6–C7": 1.44}, "bader_charge_e": 0.26, "bader_charges_e": {"Ti1": 1.37, "C2": 0.31, "N6": -1.1, "C7": 0.36, "Cl11": -0.73}, "work_function_eV": {"clean": 4.95, "with_it": 4.6}, "d_band_centre_of_the_bonded_atoms_when_clean_eV": 1.01, "moment_of_the_cell_μB": 0.68, "largest_move_of_a_slab_atom_Å": 0.2, "wavenumbers_cm-1": "59i 44 60 66 105 113 124 161 193 214 262 285 305 319 558 909 1037 1044 1096 1150 1235 1386 1391 1409 1427 1432 1454 2858 2875 2912 2915 2934 3010", "structure_Å": "Ti1 0.00 0.00 0.86; C2 0.70 -1.06 3.24; H3 0.63 -2.13 3.50; H4 1.59 -0.95 2.58; H5 0.92 -0.48 4.16; N6 -0.50 -0.59 2.58; C7 -1.71 -0.72 3.37; H8 -2.57 -0.35 2.80; H9 -1.89 -1.78 3.63; H10 -1.63 -0.15 4.31; Cl11 1.77 2.13 2.31; Si(s) -0.31 -0.36 -1.88; Ti(s) -0.47 2.19 -1.10; Ti(s) 2.24 -0.16 -1.10; Si(s) -2.25 0.24 -0.29; Si(s) 0.54 -2.19 -0.31; Si(s) 1.86 2.13 0.12"}}, "run_times": ["a search for a fragment's poses with the learned potential PET-MAD (101 atoms): 929 s on 16 vCPUs (Intel Xeon).", "a search for a step's saddles with the learned potential PET-MAD (101 atoms): 2,067 s on 16 vCPUs (AMD EPYC).", "rev-vdW-DF2 search for a saddle and its ends in our DFT code, with the learned potential PET-MAD choosing the steps, 2 runs (101 atoms): 1,143 to 3,035 s each on 16 vCPUs (AMD EPYC, Intel Xeon).", "rev-vdW-DF2 relaxation of a slab in our DFT code (90 atoms): 52 s on 16 vCPUs (Intel Xeon).", "rev-vdW-DF2 single point on a slab in our DFT code, with a search for lower electronic states, 2 runs (90 atoms): 31 to 283 s each on 16 vCPUs (AMD EPYC, Intel Xeon).", "r²SCAN+rVV10 single point on a slab in our DFT code, with a search for lower electronic states (90 atoms): 119 s on 16 vCPUs (AMD EPYC).", "optB88-vdW single point on a slab in our DFT code, with a search for lower electronic states (90 atoms): 33 s on 16 vCPUs (AMD EPYC).", "RPBE single point on a slab in our DFT code, with a search for lower electronic states (90 atoms): 44 s on 16 vCPUs (AMD EPYC).", "searches for saddles and their ends with a learned potential, and not DFT (101 atoms): 24 s on one shared H100.", "rev-vdW-DF2 single point on a slab in our DFT code, with a search for lower electronic states (101 atoms): 176 s on 32 vCPUs (AMD EPYC).", "r²SCAN+rVV10 single point on a slab in our DFT code, with a search for lower electronic states (101 atoms): 354 s on 32 vCPUs (Intel Xeon).", "optB88-vdW single point on a slab in our DFT code, with a search for lower electronic states (101 atoms): 118 s on 32 vCPUs (AMD EPYC).", "RPBE single point on a slab in our DFT code, with a search for lower electronic states (101 atoms): 108 s on 32 vCPUs (AMD EPYC).", "rev-vdW-DF2 force constants of an adsorbate by finite differences in our DFT code, 2 runs (101 atoms): 879 to 991 s each on 16 vCPUs (AMD EPYC)."]}